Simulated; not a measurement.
{"formula": "C14H13NO5", "space_group": "P-1", "property": "band gap", "method": {"name": "HSE06, without phonons or spin–orbit coupling, but for the values that name the coupling", "program": "dft", "known_error": ""}, "notes": ["HSE06's band edges were sought on its k-mesh, at points where the ground state's bands lie at or near their edges, and where its own levels pointed to a narrower gap. So a place that symmetry doesn't fix is usually taken from those bands, and is only rough.", "Coordinates of k are in the reciprocal axes of the conventional cell."], "structure": {"cell": {"a": 6.89, "b": 8.633, "c": 10.363, "alpha": 100.77, "beta": 99.02, "gamma": 91.37}, "sites": [["C", "2i", 0.0143, 0.4789, 0.2399], ["C", "2i", 0.0508, 0.3917, 0.8322], ["C", "2i", 0.1284, 0.5598, 0.3771], ["C", "2i", 0.1514, 0.6232, 0.7405], ["C", "2i", 0.2389, 0.3554, 0.8598], ["C", "2i", 0.2938, 0.0188, 0.7093], ["C", "2i", 0.2988, 0.2144, 0.9226], ["C", "2i", 0.3007, 0.0119, 0.2302], ["C", "2i", 0.3397, 0.5903, 0.77], ["C", "2i", 0.3871, 0.9207, 0.6195], ["C", "2i", 0.3955, 0.456, 0.832], ["C", "2i", 0.4007, 0.1007, 0.8293], ["C", "2i", 0.3981, 0.9183, 0.1401], ["C", "2i", 0.4102, 0.09, 0.3498], ["H", "2i", 0.036, 0.6397, 0.4317], ["H", "2i", 0.0659, 0.6796, 0.1441], ["H", "2i", 0.0978, 0.2016, 0.0295], ["H", "2i", 0.1091, 0.7252, 0.6975], ["H", "2i", 0.1375, 0.0337, 0.6849], ["H", "2i", 0.1439, 0.0244, 0.2073], ["H", "2i", 0.1787, 0.4709, 0.4351], ["H", "2i", 0.2519, 0.4455, 0.1578], ["H", "2i", 0.2567, 0.6263, 0.3618], ["H", "2i", 0.307, 0.8568, 0.5257], ["H", "2i", 0.316, 0.8575, 0.0456], ["H", "2i", 0.4055, 0.2568, 1.0136], ["H", "2i", 0.4585, 0.6632, 0.7508], ["O", "2i", 0.1293, 0.162, 0.435], ["O", "2i", 0.1347, 0.1338, 0.9516], ["O", "2i", 0.1413, 0.3771, 0.1704], ["O", "2i", 0.4062, 0.2806, 0.5378], ["O", "2i", 0.4289, 0.5699, 0.1354], ["N", "2i", 0.309, 0.1845, 0.4471]], "relaxed_in": "r²SCAN+rVV10", "starting_structure": "a measured one from the Crystallography Open Database"}, "values": {"band_gap_eV": 3.65, "gap_type": "indirect, but nearly direct", "valence_top_at": "zone-boundary point k = (0.5, 0, 0)", "conduction_bottom_at": "near k = (0.17, −0.42, 0.08)", "least_direct_gap_eV": 3.67, "least_direct_gap_at": "near k = (0.17, −0.42, 0.08)", "band_gap_with_spin_orbit_eV": 3.65}, "ground_state": {"method": "r²SCAN+rVV10", "program": "dft", "energy_above_hull_meV_per_atom": 333, "band_gap_eV": 2.55, "magnetic_order": "none"}, "notes_on_the_results": {"notes": ["Spin–orbit coupling doesn't change the gap in r²SCAN on this structure, and so is taken not to change HSE06's.", "The remaining notes are on the crystal's structure and ground state.", "Its volume ends 5% smaller than in the measured structure from which it began. The calculation leaves out thermal and zero-point expansion."]}, "run_times": {"this_property": ["HSE06 single point with band energies (66 atoms, 18 k-points, bands at 9 k-points): 61 s on 32 vCPUs (Intel Xeon).", "r²SCAN single point, 2 runs (66 atoms): 11 s (18 k-points) and 12 s (72 k-points) on 16 vCPUs.", "r²SCAN single point with band energies, 3 runs (66 atoms, 18 k-points): from 9 s (bands at 30 k-points) to 18 s (bands at 73 k-points) on 16 vCPUs (AMD EPYC), summing to 41 s.", "r²SCAN+SOC single point with band energies (66 atoms, 18 k-points, with a search for the band edges over many further k-points): 19 s on 16 vCPUs (AMD EPYC).", "Together these used 55 vCPU-minutes.", "Of these, the runs added for a study of the band edges with spin–orbit coupling (methods run: r²SCAN, r²SCAN+SOC) used 22 vCPU-minutes.", "A calculation may also rest on runs that weren't added for it."]}}